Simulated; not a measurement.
{"formula": "Sr2PdAs3", "space_group": "Fmmm", "property": "electric field gradients and quadrupole couplings", "method": {"name": "r²SCAN+rVV10", "program": "dft", "known_error": "In our tests on 74 crystals, 83 quadrupole couplings of various elements lay typically 10% from the measured ones, and within 25% four times in five, though small ones can be far off."}, "notes": ["The gradients are for atoms at rest. Vzz is the tensor's principal value of largest size. A coupling is the size of eQVzz/h, for the isotope's tabulated quadrupole moment Q (Stone, IAEA, INDC(NDS)-0833, 2021). A site's number counts its element's sites in the structure's order."], "caution": "Some of these results are doubtful; see the notes after them.", "structure": {"cell": {"a": 8.796, "b": 9.317, "c": 14.305}, "sites": [["Sr", "8f", 0.25, 0.25, 0.25], ["Sr", "8g", 0.2428, 0, 0], ["Pd", "8i", 0, 0, 0.3235], ["As", "8i", 0, 0, 0.1537], ["As", "16m", 0, 0.2234, 0.4152]], "relaxed_in": "r²SCAN+rVV10", "starting_structure": "a calculated one from the Alexandria database"}, "values": {"sites": {"Sr1": {"Vzz_1e21_V_per_m2": -0.77, "asymmetry": 0.83, "isotope": "87Sr", "quadrupole_coupling_size_MHz": 5.71, "highest_NQR_line_MHz": 0.898}, "Sr2": {"Vzz_1e21_V_per_m2": 5.07, "asymmetry": 0.13, "isotope": "87Sr", "quadrupole_coupling_size_MHz": 37.4, "highest_NQR_line_MHz": 6.23}, "Pd": {"Vzz_1e21_V_per_m2": null}, "As1": {"Vzz_1e21_V_per_m2": 35.5, "asymmetry": 0.11, "Vzz_axis": "along b", "isotope": "75As", "quadrupole_coupling_size_MHz": 267, "highest_NQR_line_MHz": 134}, "As2": {"Vzz_1e21_V_per_m2": -16.6, "asymmetry": 0.89, "Vzz_axis": "along a", "isotope": "75As", "quadrupole_coupling_size_MHz": 125, "highest_NQR_line_MHz": 70.3}}}, "ground_state": {"method": "r²SCAN+rVV10", "program": "dft", "energy_above_hull_meV_per_atom": 75, "magnetic_order": "none"}, "notes_on_the_results": {"notes": ["In 10²¹ V/m², Vzz comes out as −9.36 (asymmetry 0.39) at Pd. That isn't given as a value, since it's what is left of large parts that cancel, on which our codes have disagreed.", "By Löwdin's projections, As1's p orbital along the axis of Vzz holds 0.86 electrons, and the two across it 1.38 each on average; As2's p orbital along the axis of Vzz holds 1.40 electrons, and the two across it 1.09 each on average. These counts move charge from anions to cations, so they compare only between sites with like neighbours, and to about 0.03 electron. In our tests such counts followed large changes of a gradient, but not always those of about 10%.", "At Sr1 and Sr2, a coarser mesh of k-points may change the gradient by up to a quarter, or by 0.04 × 10²¹ V/m² where it is small.", "Where the asymmetry is near 1, Vzz's sign and axis say little."]}, "run_times": {"this_property": ["r²SCAN+rVV10 single point with electric field gradients, 2 runs (12 atoms): 9 s (360 k-points) and 13 s (720 k-points) on 16 vCPUs (AMD EPYC).", "r²SCAN+rVV10 single point (12 atoms, 360 k-points): 11 s on 16 vCPUs (AMD EPYC).", "Together these used 8.8 vCPU-minutes."]}}